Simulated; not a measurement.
{"molecule": "GaI3", "what": "The cross section and rate for the ionisation of gallium triiodide by electrons, with its polarisability, in the gas", "formula": "GaI3", "about": "Each species is calculated as one molecule in vacuum, in its lowest form found. Molecules are chosen to fill series, and some have never been made.", "series": ["The ions of MI3, in the gas", "The ions of GaI2X, in the gas", "The ions of GaX3, in the gas", "The ions of GaH₃₋ₙIₙ, in the gas", "The ions of GaMe₃₋ₙIₙ, in the gas", "The ions of GaF₃₋ₙIₙ, in the gas", "The ions of GaCl₃₋ₙIₙ, in the gas", "The ions of GaBr₃₋ₙIₙ, in the gas", "The ions of GaIₙ, in the gas"], "method": {"structure": "The lowest form found of the neutral, a singlet, from starts that the learned potential OrbMol-v2 proposed. It was relaxed in ωB97X-D3(BJ), in PySCF.", "cross_section": "The binary-encounter-Bethe (BEB) model of Kim and Rudd (Phys. Rev. A 50, 3954), a formula with no fitted constant, on the binding and kinetic energies of Hartree–Fock orbitals from PySCF 2.15.1. Those are in def2-TZVP. The level with the largest share (63%) of the orbital that ωB97X-D3(BJ)'s ion lacks is moved to ωB97M-V's vertical ionisation energy, as is any that lies above that, and the others keep Hartree–Fock's energies, which are often too deep. The rates depend strongly on those levels, so they're rougher than the peak. It's the total over all the ions that a collision gives, but leaves out excitation followed by autoionisation. Orbitals of like energies are listed together. Atoms beyond Ne have that basis uncontracted, and SBKJC core potentials, after Huo and Kim (Chem. Phys. Lett. 319, 576). Ionisation from those cores is left out.", "on_G₀W₀'s_levels": "The same sum, on ωB97X-D3(BJ)'s orbitals in that basis, with their binding energies from PySCF's G₀W₀ (density-fitted, by analytic continuation), and with no level moved. Each estimates a band of the photoelectron spectrum, without spin–orbit coupling, though beyond about 20 eV a real band often breaks up into satellites. Levels that DFT puts deeper than 40 eV only keep DFT's energies, and are marked so. A level's make-up is Löwdin's, in the free atoms' orbitals.", "dipole_and_polarisability": "ωB97M-V without its VV10 term, in PySCF, with all electrons in x2c-TZVPPall and diffuse functions. The polarisability is the electronic part alone, from the dipole in small static fields."}, "checks_against_measurements": ["On 13 measured peak cross sections of main-group molecules (etchants, CO2 and halides of Si, Ga, Ge and Sn), BEB on Hartree–Fock's levels is off by a mean of 1.54 Å² (20.6%), and it misses the limits that were set beforehand (20% in values, 50% in their differences, and 85% of those with the right sign). Its mean signed error is -9.8%, and its largest is 3.71 Å². Its differences between related molecules are 38% off, and 10 of the 11 that are clearly not zero have the right sign. On those 13, BEB on G₀W₀'s levels is off by 22.7%, and misses the limits too. On 7 more (alcohols, oxides of nitrogen and C2H2), which are too few to judge, the two are off by 12.5% and 20.6%, or 16.1% and 19.5% with a rough value for SiMe4.", "The rates, and the cross sections away from the peak, aren't checked.", "On 240 measured photoelectron bands up to 20 eV, of 50 small closed-shell molecules with no metal (matched in order), G₀W₀ is off by a mean of 0.24 eV (1.6%) and at most 1.0 eV, which passes the limit of 3% that was set beforehand. On 58 measured first bands of closed shells, many with heavy atoms, G₀W₀ is off by a mean of 0.15 eV (1.3%) and at most 0.5 eV, which passes the limit of 3% that was set beforehand. Radicals' aren't checked.", "On 16 measured polarisabilities (of hydrides, halides, three metallocenes and OsO4), ωB97M-V is off by a mean of 0.31 Å³ (3.6%), which passes the limit of 6% that was set beforehand, as do its trends. It had no case like this one, so this counts as unchecked."], "vertical_ionisation_energy_eV": {"ωB97M-V": 9.67, "PBE0-D3(BJ)": 9.22, "r²SCAN-D4": 9.01, "B2GP-PLYP-D3(BJ)": 9.58, "CCSD(T)": 9.55}, "Hartree–Fock_orbitals_[binding_eV,kinetic_eV,electrons]": [[10.2, 13.9, 2, "moved to the ionisation energy"], [10.6, 14.0, 4], [10.6, 16.3, 4], [11.4, 12.1, 2], [12.3, 15.2, 4], [15.6, 16.1, 2], [24.5, 13.4, 4], [25.3, 12.1, 2], [34.4, 350.9, 10], [125.6, 166.8, 6], [181.5, 88.6, 2]], "BEB_cross_section_Å²": {"10 eV": 0.0708, "12 eV": 1.55, "15 eV": 5.09, "20 eV": 9.79, "30 eV": 14.8, "50 eV": 17.6, "70 eV": 17.4, "100 eV": 16.0, "200 eV": 11.8, "500 eV": 6.67, "1000 eV": 4.03}, "its_peak": {"eV": 56, "Å²": 17.7}, "BEB_rate_coefficient_for_Maxwellian_electrons_m³_per_s": {"kT = 2 eV": {"value": 7.9e-16, "with_the_methods'_highest_and_lowest_ionisation_energies": [7.9e-16, 9.2e-16]}, "kT = 3 eV": {"value": 6.1e-15, "with_the_methods'_highest_and_lowest_ionisation_energies": [6.1e-15, 6.7e-15]}, "kT = 5 eV": {"value": 3.5e-14, "with_the_methods'_highest_and_lowest_ionisation_energies": [3.5e-14, 3.7e-14]}, "kT = 10 eV": {"value": 1.6e-13, "with_the_methods'_highest_and_lowest_ionisation_energies": [1.6e-13, 1.6e-13]}}, "on_G₀W₀'s_levels": {"G₀W₀_levels_[binding_eV,kinetic_eV,electrons,make-up]": [[9.8, 14.1, 2, "100% I 5p"], [10.2, 16.1, 8, "99% I 5p"], [10.9, 12.4, 2, "81% I 5p"], [11.8, 15.8, 4, "77% I 5p"], [14.7, 17.4, 2, "49% I 5p, 34% Ga 4s"], [21.2, 18.4, 4, "82% I 5s"], [21.9, 17.0, 2, "79% I 5s"], [27.7, 349.7, 10, "99% Ga 3d"], [107.4, 165.6, 6, "100% Ga 3p", "DFT's"], [158.2, 87.9, 2, "100% Ga 3s", "DFT's"]], "BEB_cross_section_Å²": {"10 eV": 0.0326, "12 eV": 2.02, "15 eV": 5.84, "20 eV": 10.7, "30 eV": 16.1, "50 eV": 19.0, "70 eV": 18.7, "100 eV": 17.2, "200 eV": 12.7, "500 eV": 7.21, "1000 eV": 4.36}, "its_peak": {"eV": 55, "Å²": 19.1}, "BEB_rate_coefficient_for_Maxwellian_electrons_m³_per_s": {"kT = 2 eV": 9.6e-16, "kT = 3 eV": 7.1e-15, "kT = 5 eV": 4e-14, "kT = 10 eV": 1.7e-13}, "agreement": "Its first level, at 9.84 eV, is 1% below ωB97M-V's vertical ionisation energy without its spin–orbit shift. Its peak is 8% above that on Hartree–Fock's levels, and its rate at kT = 3 eV is 16% above theirs."}, "in_ωB97M-V": {"dipole_moment_D": 0.01, "mean_polarisability_Å³": 20.3}, "atoms_in_ωB97X-D3(BJ)_Å": "Ga 0.000 0.000 0.000; I -2.322 -0.749 -0.039; I 1.267 -0.062 2.085; I 1.053 0.820 -2.043", "run_times": ["ωB97X-D3(BJ) relaxations of a neutral species, with its vibrations, and its single points in four functionals and with spin–orbit coupling, and its ions at that structure, its Hartree–Fock orbitals and its dipole in small fields, in PySCF (4 atoms): 493 s on 8 vCPUs (AMD EPYC).", "ωB97X-D3(BJ) single points of a neutral and its cation, with the neutral's Hartree–Fock orbitals and G0W0 levels, in PySCF (4 atoms): 268 s on 8 vCPUs (AMD EPYC)."]}